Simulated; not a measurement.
{"formula": "ZrCoRhGa", "space_group": "F-43m", "property": "altermagnetism and spin splitting", "method": {"name": "r²SCAN", "program": "dft", "known_error": "Its classing of a given order agreed with a second analysis for all 137 antiferromagnets in our tests, so it is as sure as the calculated order and structure."}, "notes": ["The remaining notes are on the crystal's structure and ground state.", "r²SCAN puts the magnetic metals Cr, Fe and Co too low in energy beside many of their compounds, so one that has been made can seem unstable, most of all where that element is among its competing phases.", "r²SCAN can give a metal moments that are too large, or that the real one lacks, and can choose the wrong order."], "values": {"is_altermagnet": false, "largest_spin_moment_within_a_sphere_μB": 1.46}, "structure": {"cell": {"a": 6.198}, "sites": [["Zr", "4a", 0, 0, 0], ["Co", "4c", 0.25, 0.25, 0.25], ["Rh", "4d", 0.75, 0.75, 0.75], ["Ga", "4b", 0.5, 0.5, 0.5]], "relaxed_in": "r²SCAN", "starting_structure": "a calculated one from the Open Quantum Materials Database"}, "ground_state": {"method": "r²SCAN", "program": "dft", "energy_above_hull_meV_per_atom": 10, "magnetic_order": "antiferromagnetic"}, "notes_on_the_results": {"notes": ["In the calculated order, spins are opposed in 2/3 of the Co–Co pairs at 4.38 Å and in none at 6.20 Å. The real crystal's pattern can be another.", "It isn't an altermagnet, since a translation takes one spin's atoms to the other's, which makes the two spins' bands the same at every k-point. None of the orders that were searched is one."]}}